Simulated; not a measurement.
{"formula": "RbK2NpS4", "space_group": "P2/m", "property": "relaxed structure and formation energy", "method": {"name": "r²SCAN+rVV10", "program": "dft", "known_error": "On compounds of Pa to Cm in our tests, with or without rVV10, it missed over 50 measured formation enthalpies by 0.07 to 0.08 eV per atom and 147 volumes by 2.2% on average."}, "notes": ["A learned potential took the relaxation's first steps, and DFT finished it. No distortion of lower symmetry was looked for, except any that an order of spins or orbitals brings, so the crystal may be unstable against one.", "The values with spin–orbit coupling rest on a further run, with no atom moved and the spins started along c. All the others leave it out. With Pa to Cm we haven't tested the coupling's effect on the formation energy against measurement, and it can differ much between functionals and between programs.", "The hull is built from a list of measured and predicted phases of these elements, in the same method. Most of those were relaxed by a learned potential and then loosely by DFT, which in a few left the potential's cell as it was.", "In our tests the cohesive energies of Th to Cm missed by up to 1 eV per atom.", "A label such as K1 counts that element's sites, in the structure's order.", "The formation energy is relative to bcc Rb, bcc K, α-Np and orthorhombic S₈.", "Our list of phases has no other structure of this formula, so none was compared.", "A partly filled 5f shell has several states in r²SCAN, and a calculation can end in one that is up to 0.1 eV per atom above the lowest, with another gap and another ranking of the magnetic orders.", "The moments on neptunium are the spins alone, without the orbital moment, which opposes the spin and is usually as large or larger. The real moments on neptunium, and their order, may be quite different, or they may vanish.", "Neptunium has no stable isotope, so this crystal is radioactive.", "With spin–orbit coupling a gap in r²SCAN+rVV10 is usually too narrow, so it needn't be nearer the real one than the gap without.", "r²SCAN+rVV10 can choose the wrong magnetic order, or give one to a crystal that really has none."], "structure": {"cell": {"a": 7.559, "b": 4.175, "c": 7.873, "beta": 110.36}, "sites": [["Rb", "1a", 0, 0, 0], ["K", "1e", 0.5, 0.5, 0], ["K", "1g", 0.5, 0, 0.5], ["Np", "1f", 0, 0.5, 0.5], ["S", "2m", 0.2082, 0, 0.7027], ["S", "2n", 0.2032, 0.5, 0.3092]], "relaxed_in": "r²SCAN+rVV10", "before_relaxation": {"source": "a calculated one from the Alexandria database", "space_group": "P2/m", "cell": {"a": 7.738, "b": 4.195, "c": 7.981, "beta": 111.19}, "sites": [["Rb", "1a", 0, 0, 0], ["K", "1e", 0.5, 0.5, 0], ["K", "1g", 0.5, 0, 0.5], ["Np", "1f", 0, 0.5, 0.5], ["S", "2m", 0.2038, 0, 0.6991], ["S", "2n", 0.1998, 0.5, 0.3126]]}}, "values": {"formation_energy_eV_per_atom": -1.513, "energy_above_hull_meV_per_atom": 90, "cohesive_energy_eV_per_atom": 4.0, "band_gap_eV": 0.89, "gap_is_direct": false, "least_direct_gap_eV": 0.91, "density_g_per_cm3": 3.77, "volume_Å3_per_atom": 29.12, "magnetic_order": "antiferromagnetic", "kind_of_order_is_decided_in_this_method": true, "net_moment_μB_per_formula_unit": 0.0, "formation_energy_with_spin_orbit_eV_per_atom": -1.52, "band_gap_with_spin_orbit_eV": 0.77, "dimensions_of_bonding": 3, "is_polar": false, "nearest_neighbours_Å": {"Np–S": 2.49, "K–S": 3.05, "Rb–S": 3.17}, "neighbours": {"Rb": "6 S (4 at 3.17 and 2 at 3.24 Å)", "K1": "6 S (4 at 3.33 and 2 at 3.84 Å) [KS₆ octahedron, uneven bonds, angles 78 to 102°]", "K2": "6 S (4 at 3.05 and 2 at 3.14 Å) [KS₆ octahedron, angles 74 to 106°]", "Np": "6 S (2 at 2.49 and 4 at 2.76 Å) [NpS₆ octahedron, uneven bonds, angles 82 to 98°]", "S1": "2 Np at 2.76 Å (98° apart), 3 K (1 at 3.14 and 2 at 3.33 Å) and 1 Rb at 3.24 Å", "S2": "1 Np at 2.49 Å, 3 K (2 at 3.05 and 1 at 3.84 Å) and 2 Rb at 3.17 Å"}, "lowest_mixture_of_other_formulas": [{"formula": "K2NpS3", "space_group": "C2/m", "share_of_atoms": 0.75, "formation_energy_eV_per_atom": -1.769, "structure_is_from": "Alexandria"}, {"formula": "Rb2S2", "space_group": "P-62m", "share_of_atoms": 0.25, "formation_energy_eV_per_atom": -1.103, "structure_is_from": "the Materials Project"}], "energy_above_that_mixture_meV_per_atom": 90}, "notes_on_the_results": {"notes": ["Through its 6 S, Np shares edges with 2 Np. That count leaves out Rb and K.", "Its gap is called direct or indirect in the zone of the magnetic cell, which is twice as large as the crystal's primitive cell and folds its bands. r²SCAN puts the filled 5f levels of neptunium too high and the empty ones too low, so the real gap may be much wider than r²SCAN's."]}, "run_times": {"relaxation_and_ground_state": ["The learned potential PET-OMat, first guess at the structure, which DFT may not use (8 atoms): 10 s on 4 vCPUs (AMD EPYC).", "r²SCAN+rVV10 single point, 8 runs (8 atoms): from 31 s (80 k-points, light settings) to 1.9 min (96 k-points, spin-polarised, light settings) on 4 vCPUs (Intel Xeon), summing to 9.0 min.", "r²SCAN+rVV10 single point, 14 runs (spin-polarised): from 22 s (8 atoms, 168 k-points) to 3.0 min (32 atoms, 20 k-points, light settings) on 16 vCPUs, summing to 14 min.", "r²SCAN+rVV10 relaxation (8 atoms, 80 k-points, spin-polarised, 8 steps): 92 s on 16 vCPUs (Intel Xeon).", "r²SCAN+rVV10 single point with band energies, 3 runs (16 atoms, spin-polarised): from 62 s (30 k-points, bands at 12 k-points) to 96 s (84 k-points, bands at 44 k-points) on 16 vCPUs (Intel Xeon), summing to 4.0 min.", "r²SCAN+rVV10+SOC single point with band energies, 2 runs (16 atoms, 30 k-points): 3.1 min (bands at 12 k-points) and 8.7 min (with a search for the band edges over many further k-points) on 16 vCPUs.", "Together these used 9.0 vCPU-hours."]}}